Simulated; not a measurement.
{"material": "amorphous Hf₀.₇Ti₀.₃O₂ on 4H-SiC", "family": "amorphous insulators on GaN and silicon carbide", "design": {"channel": "4H-SiC", "host": "Hf", "guest": "Ti", "share": 0.3, "nitrogen": 0}, "what": "one periodic stack of amorphous Hf₀.₇Ti₀.₃O₂ and 4H-SiC(0001), with two interfaces", "formula": "Hf21Ti9C120H24O72Si120", "method": "Quenched from the melt with the learned potential PET-MAD, and partly relaxed in r²SCAN with the channel's inner planes held. The barriers use this stack's line-up, HSE06 edges for the channel, and dielectric-dependent PBE0 edges for the vibrating glass. The channel is two mirrored halves, whose backs are capped with hydrogen and face each other across a gap.", "check_against_measurements": {"summary": "Barriers for holes were compared with 18 photoemission values from three groups, mostly of simple oxides on GaN. A change of insulator within one group's values was 0.63 eV off, against 1.03 eV for predicting no change, but among the metal oxides alone it was hardly better than predicting no change. Barriers for electrons failed the same check (1.6 eV off, no better than no change), and oxynitrides, the interface's own dipole and the other properties are unchecked.", "properties": {"barrier for holes": {"bar": "missed, with an error in a change of 0.63 eV, where 0.5 was allowed and predicting no change gives 1.03", "least_change_taken_as_resolved": "0.65 eV"}}, "failed": {"barrier for electrons": "an error in a change of 1.63 eV, against a bar of 0.50 and 1.60 for predicting no change"}}, "caveats": ["The hybrid's gaps of these glasses can miss those of real films by about 2 eV either way. Silica's is 9.9 eV against a measured 8.9 (Afanas'ev and Stesmans, 2000), and MgO's barriers on GaN are 2.3 eV for holes and 0.1 for electrons, against a measured 1.2 and 2.8 (Supardan and colleagues, 2019)."], "caution": "Some of these results are doubtful; see the notes after them.", "against_photoemission": "This very pair wasn't compared. In the check's HfO₂ on 4H-SiC, the insulator's conduction edge over the channel's valence edge is 0.23 eV above one group's measured value, and the barrier for holes is 0.57 eV above one group's measured value. This design may miss by another amount.", "quench_ps": 14.1, "barriers_ev": {"electrons": 0.087, "holes": 2.067}, "r2scan_gap_at_one_k_point_ev": 1.966, "largest_force_left_ev_angstrom": 0.113, "structure_from_learned_potential": {"lattice_angstrom": [[9.228, 5.328, 0.0], [-9.228, 5.328, 0.0], [0.0, 0.0, 43.432]], "sites_fractional": [["Si", 0.0033, 0.5044, 0.6305], ["Si", 0.1643, 0.8319, 0.6312], ["Si", 0.002, 0.0004, 0.6314], ["Si", 0.1667, 0.3325, 0.6315], ["Si", 0.334, 0.6724, 0.6328], ["Si", 0.3342, 0.1686, 0.6303], ["Si", 0.5023, 0.4999, 0.6324], ["Si", 0.6657, 0.8314, 0.6314], ["Si", 0.5037, 0.0035, 0.6308], ["Si", 0.666, 0.3333, 0.6309], ["Si", 0.8324, 0.6684, 0.6325], ["Si", 0.8338, 0.171, 0.6315], ["C", 0.169, 0.669, 0.6162], ["C", 0.3334, 0.0005, 0.6175], ["C", 0.1676, 0.1679, 0.6162], ["C", 0.3349, 0.5028, 0.6189], ["C", 0.501, 0.8344, 0.6168], ["C", 0.5003, 0.3346, 0.6163], ["C", 0.666, 0.6664, 0.6168], ["C", 0.8329, 0.0007, 0.6181], ["C", 0.6679, 0.1692, 0.6161], ["C", 0.8338, 0.5016, 0.6176], ["C", 0.9989, 0.8329, 0.6168], ["C", 0.002, 0.3358, 0.6165], ["Si", 0.1673, 0.667, 0.573], ["Si", 0.3331, 0.9999, 0.5734], ["Si", 0.1668, 0.1669, 0.573], ["Si", 0.3337, 0.5008, 0.574], ["Si", 0.5, 0.8331, 0.5733], ["Si", 0.5, 0.3338, 0.573], ["Si", 0.6664, 0.6665, 0.5733], ["Si", 0.833, 0.9999, 0.5737], ["Si", 0.667, 0.1672, 0.5729], ["Si", 0.8333, 0.5004, 0.5735], ["Si", 0.9995, 0.8329, 0.5733], ["Si", 0.0004, 0.3338, 0.5732], ["C", 0.1667, 0.5, 0.5586], ["C", 0.3333, 0.8333, 0.5586], ["C", 0.1667, 1.0, 0.5586], ["C", 0.3333, 0.3333, 0.5586], ["C", 0.5, 0.6667, 0.5586], ["C", 0.5, 0.1667, 0.5586], ["C", 0.6667, 0.5, 0.5586], ["C", 0.8333, 0.8333, 0.5586], ["C", 0.6667, 1.0, 0.5586], ["C", 0.8333, 0.3333, 0.5586], ["C", 0.0, 0.6667, 0.5586], ["C", 0.0, 0.1667, 0.5586], ["Si", 0.1667, 0.5, 0.515], ["Si", 0.3333, 0.8333, 0.515], ["Si", 0.1667, 1.0, 0.515], ["Si", 0.3333, 0.3333, 0.515], ["Si", 0.5, 0.6667, 0.515], ["Si", 0.5, 0.1667, 0.515], ["Si", 0.6667, 0.5, 0.515], ["Si", 0.8333, 0.8333, 0.515], ["Si", 0.6667, 1.0, 0.515], ["Si", 0.8333, 0.3333, 0.515], ["Si", 0.0, 0.6667, 0.515], ["Si", 0.0, 0.1667, 0.515], ["C", 0.1667, 0.6667, 0.5005], ["C", 0.3333, 0.0, 0.5005], ["C", 0.1667, 0.1667, 0.5005], ["C", 0.3333, 0.5, 0.5005], ["C", 0.5, 0.8333, 0.5005], ["C", 0.5, 0.3333, 0.5005], ["C", 0.6667, 0.6667, 0.5005], ["C", 0.8333, 0.0, 0.5005], ["C", 0.6667, 0.1667, 0.5005], ["C", 0.8333, 0.5, 0.5005], ["C", 0.0, 0.8333, 0.5005], ["C", 0.0, 0.3333, 0.5005], ["Si", 0.1667, 0.6667, 0.457], ["Si", 0.3333, 0.0, 0.457], ["Si", 0.1667, 0.1667, 0.457], ["Si", 0.3333, 0.5, 0.457], ["Si", 0.5, 0.8333, 0.457], ["Si", 0.5, 0.3333, 0.457], ["Si", 0.6667, 0.6667, 0.457], ["Si", 0.8333, 0.0, 0.457], ["Si", 0.6667, 0.1667, 0.457], ["Si", 0.8333, 0.5, 0.457], ["Si", 0.0, 0.8333, 0.457], ["Si", 0.0, 0.3333, 0.457], ["C", 1.0, 0.5, 0.4427], ["C", 0.1667, 0.8333, 0.4427], ["C", 0.0, 0.0, 0.4427], ["C", 0.1667, 0.3333, 0.4427], ["C", 0.3333, 0.6667, 0.4427], ["C", 0.3333, 0.1667, 0.4427], ["C", 0.5, 0.5, 0.4427], ["C", 0.6667, 0.8333, 0.4427], ["C", 0.5, 1.0, 0.4427], ["C", 0.6667, 0.3333, 0.4427], ["C", 0.8333, 0.6667, 0.4427], ["C", 0.8333, 0.1667, 0.4427], ["Si", 1.0, 0.5, 0.3991], ["Si", 0.1667, 0.8333, 0.3991], ["Si", 0.0, 0.0, 0.3991], ["Si", 0.1667, 0.3333, 0.3991], ["Si", 0.3333, 0.6667, 0.3991], ["Si", 0.3333, 0.1667, 0.3991], ["Si", 0.5, 0.5, 0.3991], ["Si", 0.6667, 0.8333, 0.3991], ["Si", 0.5, 1.0, 0.3991], ["Si", 0.6667, 0.3333, 0.3991], ["Si", 0.8333, 0.6667, 0.3991], ["Si", 0.8333, 0.1667, 0.3991], ["C", 0.1667, 0.6667, 0.3846], ["C", 0.3333, 0.0, 0.3846], ["C", 0.1667, 0.1667, 0.3846], ["C", 0.3333, 0.5, 0.3846], ["C", 0.5, 0.8333, 0.3846], ["C", 0.5, 0.3333, 0.3846], ["C", 0.6667, 0.6667, 0.3846], ["C", 0.8333, 0.0, 0.3846], ["C", 0.6667, 0.1667, 0.3846], ["C", 0.8333, 0.5, 0.3846], ["C", 0.0, 0.8333, 0.3846], ["C", 0.0, 0.3333, 0.3846], ["H", 0.1667, 0.6667, 0.3599], ["H", 0.3333, 0.0, 0.3599], ["H", 0.1667, 0.1667, 0.3599], ["H", 0.3333, 0.5, 0.3599], ["H", 0.5, 0.8333, 0.3599], ["H", 0.5, 0.3333, 0.3599], ["H", 0.6667, 0.6667, 0.3599], ["H", 0.8333, 0.0, 0.3599], ["H", 0.6667, 0.1667, 0.3599], ["H", 0.8333, 0.5, 0.3599], ["H", 0.0, 0.8333, 0.3599], ["H", 0.0, 0.3333, 0.3599], ["Si", 0.0027, 0.498, 0.9991], ["Si", 0.1642, 0.8287, 0.0002], ["Si", 0.0011, 0.9945, 0.9978], ["Si", 0.1645, 0.3294, 0.9997], ["Si", 0.3326, 0.668, 0.001], ["Si", 0.3326, 0.1671, 0.9985], ["Si", 0.4981, 0.502, 0.0008], ["Si", 0.6603, 0.8315, 0.9985], ["Si", 0.4998, 0.0039, 0.9996], ["Si", 0.667, 0.3373, 0.0014], ["Si", 0.8348, 0.6692, 0.002], ["Si", 0.8322, 0.1676, 0.001], ["C", 0.1653, 0.664, 0.0147], ["C", 0.3308, 0.9997, 0.0135], ["C", 0.1653, 0.1634, 0.0136], ["C", 0.3312, 0.4994, 0.0145], ["C", 0.4987, 0.8359, 0.0144], ["C", 0.498, 0.3341, 0.0145], ["C", 0.6656, 0.6677, 0.0146], ["C", 0.8325, 0.9975, 0.0122], ["C", 0.666, 0.169, 0.015], ["C", 0.8366, 0.5012, 0.0142], ["C", 0.0008, 0.8327, 0.0154], ["C", 0.0005, 0.3329, 0.0147], ["Si", 0.1662, 0.666, 0.0581], ["Si", 0.3327, 0.0001, 0.0575], ["Si", 0.1663, 0.1656, 0.0574], ["Si", 0.3328, 0.4997, 0.058], ["Si", 0.5, 0.8341, 0.0578], ["Si", 0.4991, 0.3331, 0.058], ["Si", 0.6664, 0.6672, 0.058], ["Si", 0.8333, 0.9991, 0.057], ["Si", 0.6663, 0.167, 0.0582], ["Si", 0.8345, 0.5002, 0.058], ["Si", 0.0005, 0.8338, 0.0583], ["Si", 0.0004, 0.3336, 0.058], ["C", 0.1667, 0.5, 0.0723], ["C", 0.3333, 0.8333, 0.0723], ["C", 0.1667, 1.0, 0.0723], ["C", 0.3333, 0.3333, 0.0723], ["C", 0.5, 0.6667, 0.0723], ["C", 0.5, 0.1667, 0.0723], ["C", 0.6667, 0.5, 0.0723], ["C", 0.8333, 0.8333, 0.0723], ["C", 0.6667, 1.0, 0.0723], ["C", 0.8333, 0.3333, 0.0723], ["C", 0.0, 0.6667, 0.0723], ["C", 0.0, 0.1667, 0.0723], ["Si", 0.1667, 0.5, 0.1159], ["Si", 0.3333, 0.8333, 0.1159], ["Si", 0.1667, 1.0, 0.1159], ["Si", 0.3333, 0.3333, 0.1159], ["Si", 0.5, 0.6667, 0.1159], ["Si", 0.5, 0.1667, 0.1159], ["Si", 0.6667, 0.5, 0.1159], ["Si", 0.8333, 0.8333, 0.1159], ["Si", 0.6667, 1.0, 0.1159], ["Si", 0.8333, 0.3333, 0.1159], ["Si", 0.0, 0.6667, 0.1159], ["Si", 0.0, 0.1667, 0.1159], ["C", 0.1667, 0.6667, 0.1305], ["C", 0.3333, 0.0, 0.1305], ["C", 0.1667, 0.1667, 0.1305], ["C", 0.3333, 0.5, 0.1305], ["C", 0.5, 0.8333, 0.1305], ["C", 0.5, 0.3333, 0.1305], ["C", 0.6667, 0.6667, 0.1305], ["C", 0.8333, 0.0, 0.1305], ["C", 0.6667, 0.1667, 0.1305], ["C", 0.8333, 0.5, 0.1305], ["C", 0.0, 0.8333, 0.1305], ["C", 0.0, 0.3333, 0.1305], ["Si", 0.1667, 0.6667, 0.1739], ["Si", 0.3333, 0.0, 0.1739], ["Si", 0.1667, 0.1667, 0.1739], ["Si", 0.3333, 0.5, 0.1739], ["Si", 0.5, 0.8333, 0.1739], ["Si", 0.5, 0.3333, 0.1739], ["Si", 0.6667, 0.6667, 0.1739], ["Si", 0.8333, 0.0, 0.1739], ["Si", 0.6667, 0.1667, 0.1739], ["Si", 0.8333, 0.5, 0.1739], ["Si", 0.0, 0.8333, 0.1739], ["Si", 0.0, 0.3333, 0.1739], ["C", 1.0, 0.5, 0.1883], ["C", 0.1667, 0.8333, 0.1883], ["C", 0.0, 0.0, 0.1883], ["C", 0.1667, 0.3333, 0.1883], ["C", 0.3333, 0.6667, 0.1883], ["C", 0.3333, 0.1667, 0.1883], ["C", 0.5, 0.5, 0.1883], ["C", 0.6667, 0.8333, 0.1883], ["C", 0.5, 1.0, 0.1883], ["C", 0.6667, 0.3333, 0.1883], ["C", 0.8333, 0.6667, 0.1883], ["C", 0.8333, 0.1667, 0.1883], ["Si", 1.0, 0.5, 0.2319], ["Si", 0.1667, 0.8333, 0.2319], ["Si", 0.0, 0.0, 0.2319], ["Si", 0.1667, 0.3333, 0.2319], ["Si", 0.3333, 0.6667, 0.2319], ["Si", 0.3333, 0.1667, 0.2319], ["Si", 0.5, 0.5, 0.2319], ["Si", 0.6667, 0.8333, 0.2319], ["Si", 0.5, 1.0, 0.2319], ["Si", 0.6667, 0.3333, 0.2319], ["Si", 0.8333, 0.6667, 0.2319], ["Si", 0.8333, 0.1667, 0.2319], ["C", 0.1667, 0.6667, 0.2464], ["C", 0.3333, 0.0, 0.2464], ["C", 0.1667, 0.1667, 0.2464], ["C", 0.3333, 0.5, 0.2464], ["C", 0.5, 0.8333, 0.2464], ["C", 0.5, 0.3333, 0.2464], ["C", 0.6667, 0.6667, 0.2464], ["C", 0.8333, 0.0, 0.2464], ["C", 0.6667, 0.1667, 0.2464], ["C", 0.8333, 0.5, 0.2464], ["C", 0.0, 0.8333, 0.2464], ["C", 0.0, 0.3333, 0.2464], ["H", 0.1667, 0.6667, 0.271], ["H", 0.3333, 0.0, 0.271], ["H", 0.1667, 0.1667, 0.271], ["H", 0.3333, 0.5, 0.271], ["H", 0.5, 0.8333, 0.271], ["H", 0.5, 0.3333, 0.271], ["H", 0.6667, 0.6667, 0.271], ["H", 0.8333, 0.0, 0.271], ["H", 0.6667, 0.1667, 0.271], ["H", 0.8333, 0.5, 0.271], ["H", 0.0, 0.8333, 0.271], ["H", 0.0, 0.3333, 0.271], ["Ti", 0.167, 0.6985, 0.6986], ["O", 0.0328, 0.6921, 0.7329], ["O", 0.6465, 0.3251, 0.6687], ["O", 0.1559, 0.8146, 0.6687], ["O", 0.6277, 0.8133, 0.9613], ["O", 0.8421, 0.4678, 0.7783], ["O", 0.6508, 0.8137, 0.6702], ["Ti", 0.113, 0.1825, 0.7952], ["O", 0.6181, 0.6582, 0.9104], ["O", 0.5293, 0.9801, 0.8462], ["O", 0.1837, 0.9267, 0.7825], ["O", 0.9211, 0.7117, 0.8464], ["Ti", 0.996, 0.5159, 0.7533], ["O", 0.1679, 0.9884, 0.7275], ["Hf", 0.0068, 0.8137, 0.9326], ["O", 0.6703, 0.9907, 0.7323], ["Hf", 0.3496, 0.9956, 0.7522], ["O", 0.8406, 0.1926, 0.6685], ["O", 0.6421, 0.5784, 0.8453], ["O", 0.3361, 0.3072, 0.7214], ["Hf", 0.2931, 0.3229, 0.9281], ["O", 0.8355, 0.6723, 0.9639], ["O", 0.9628, 0.4753, 0.8372], ["Ti", 0.8911, 0.3018, 0.9306], ["O", 0.4259, 0.0638, 0.8966], ["O", 0.4954, 0.3487, 0.9151], ["Hf", 0.1778, 0.6136, 0.9264], ["O", 0.3125, 0.5171, 0.9178], ["O", 0.4291, 0.8901, 0.7754], ["Hf", 0.0958, 0.8738, 0.8238], ["O", 0.5054, 0.0278, 0.9625], ["Hf", 0.6784, 0.6639, 0.7014], ["O", 0.7326, 0.0032, 0.7906], ["Ti", 0.9966, 0.8461, 0.7517], ["O", 0.6163, 0.4723, 0.7237], ["O", 0.0056, 0.2601, 0.7897], ["Hf", 0.4681, 0.3407, 0.7582], ["O", 0.5973, 0.4988, 0.7893], ["Hf", 0.3393, 0.8794, 0.8746], ["O", 0.5535, 0.7466, 0.8112], ["Ti", 0.1497, 0.5696, 0.8228], ["O", 0.0129, 0.1767, 0.7189], ["O", 0.1338, 0.529, 0.7194], ["O", 0.0171, 0.4542, 0.9016], ["Hf", 0.7768, 0.7221, 0.8752], ["O", 0.485, 0.1865, 0.7284], ["O", 0.7597, 0.8931, 0.8611], ["O", 0.3455, 0.181, 0.9601], ["O", 0.3304, 0.6709, 0.9631], ["O", 0.3071, 0.3378, 0.7863], ["Hf", 0.001, 0.3395, 0.6947], ["O", 0.8307, 0.1846, 0.9639], ["O", 0.1397, 0.579, 0.7818], ["Hf", 0.5651, 0.8284, 0.7678], ["O", 0.8331, 0.798, 0.7317], ["O", 0.4499, 0.1745, 0.7871], ["O", 0.1633, 0.3187, 0.9624], ["O", 0.6662, 0.355, 0.9635], ["Hf", 0.5172, 0.1749, 0.9326], ["Hf", 0.5203, 0.8664, 0.6973], ["Hf", 0.7894, 0.551, 0.8129], ["O", 0.1658, 0.2058, 0.8956], ["O", 0.845, 0.6272, 0.9085], ["O", 0.5193, 0.0064, 0.668], ["O", 0.2815, 0.0084, 0.8471], ["O", 0.1569, 0.3188, 0.6696], ["O", 0.8181, 0.671, 0.6697], ["Hf", 0.4505, 0.5037, 0.8215], ["O", 0.5328, 0.7105, 0.7277], ["Hf", 0.4674, 0.1831, 0.8331], ["Hf", 0.8409, 0.3152, 0.8657], ["O", 0.9202, 0.7481, 0.7902], ["O", 0.0617, 0.0584, 0.8314], ["Hf", 0.9788, 0.0846, 0.8742], ["O", 0.3385, 0.1811, 0.6688], ["O", 0.4051, 0.3183, 0.8419], ["O", 0.0121, 0.491, 0.9603], ["O", 0.9617, 0.908, 0.8961], ["Hf", 0.6668, 0.5182, 0.9348], ["Hf", 0.1624, 0.1382, 0.6995], ["O", 0.5001, 0.5123, 0.9626], ["O", 0.0094, 0.9688, 0.9609], ["Ti", 0.5081, 0.3168, 0.6942], ["O", 0.0049, 0.0386, 0.768], ["O", 0.2017, 0.7507, 0.8381], ["O", 0.9001, 0.1809, 0.903], ["O", 0.0196, 0.0068, 0.6683], ["O", 0.2746, 0.5139, 0.8357], ["O", 0.0191, 0.5138, 0.6684], ["O", 0.4088, 0.7784, 0.9062], ["O", 0.3366, 0.8459, 0.7187], ["Ti", 0.4873, 0.6967, 0.9318], ["Ti", 0.6727, 0.9519, 0.8318], ["O", 0.7274, 0.2848, 0.9102], ["O", 0.1498, 0.8045, 0.9628], ["O", 0.5152, 0.4935, 0.6705], ["O", 0.1566, 0.7726, 0.9049], ["O", 0.8879, 0.317, 0.7358], ["Hf", 0.869, 0.1305, 0.7537], ["O", 0.6816, 0.3243, 0.8424], ["O", 0.3373, 0.6959, 0.671], ["O", 0.8408, 0.1476, 0.846]]}, "structure_after_r2scan": {"lattice_angstrom": [[9.228, 5.328, 0.0], [-9.228, 5.328, 0.0], [0.0, 0.0, 43.432]], "sites_fractional": [["Si", 0.0029, 0.503, 0.6304], ["Si", 0.1637, 0.8305, 0.6309], ["Si", 0.0022, 0.9995, 0.6312], ["Si", 0.1665, 0.3313, 0.6313], ["Si", 0.3335, 0.6711, 0.6325], ["Si", 0.334, 0.1675, 0.63], ["Si", 0.5021, 0.4986, 0.6321], ["Si", 0.6654, 0.8303, 0.6311], ["Si", 0.5039, 0.0022, 0.6306], ["Si", 0.6654, 0.3318, 0.6305], ["Si", 0.8322, 0.6676, 0.6321], ["Si", 0.8338, 0.1702, 0.6312], ["C", 0.1684, 0.6677, 0.616], ["C", 0.3334, 0.9994, 0.6175], ["C", 0.1677, 0.167, 0.6161], ["C", 0.3345, 0.5017, 0.6189], ["C", 0.5008, 0.8333, 0.6166], ["C", 0.5, 0.3335, 0.6161], ["C", 0.6658, 0.6655, 0.6167], ["C", 0.833, 1.0, 0.6181], ["C", 0.6677, 0.1681, 0.6159], ["C", 0.8335, 0.5005, 0.6176], ["C", 0.9988, 0.8321, 0.6166], ["C", 0.002, 0.3349, 0.6164], ["Si", 0.1672, 0.6668, 0.573], ["Si", 0.3331, 0.9997, 0.5734], ["Si", 0.1668, 0.1668, 0.5729], ["Si", 0.3336, 0.5006, 0.574], ["Si", 0.5, 0.8329, 0.5732], ["Si", 0.4999, 0.3335, 0.5729], ["Si", 0.6663, 0.6663, 0.5733], ["Si", 0.833, 0.9998, 0.5737], ["Si", 0.6669, 0.167, 0.5729], ["Si", 0.8333, 0.5002, 0.5735], ["Si", 0.9995, 0.8327, 0.5733], ["Si", 0.0005, 0.3336, 0.5731], ["C", 0.1667, 0.5, 0.5586], ["C", 0.3333, 0.8333, 0.5586], ["C", 0.1667, 1.0, 0.5586], ["C", 0.3333, 0.3333, 0.5586], ["C", 0.5, 0.6667, 0.5586], ["C", 0.5, 0.1667, 0.5586], ["C", 0.6667, 0.5, 0.5586], ["C", 0.8333, 0.8333, 0.5586], ["C", 0.6667, 1.0, 0.5586], ["C", 0.8333, 0.3333, 0.5586], ["C", 0.0, 0.6667, 0.5586], ["C", 0.0, 0.1667, 0.5586], ["Si", 0.1667, 0.5, 0.515], ["Si", 0.3333, 0.8333, 0.515], ["Si", 0.1667, 1.0, 0.515], ["Si", 0.3333, 0.3333, 0.515], ["Si", 0.5, 0.6667, 0.515], ["Si", 0.5, 0.1667, 0.515], ["Si", 0.6667, 0.5, 0.515], ["Si", 0.8333, 0.8333, 0.515], ["Si", 0.6667, 1.0, 0.515], ["Si", 0.8333, 0.3333, 0.515], ["Si", 0.0, 0.6667, 0.515], ["Si", 0.0, 0.1667, 0.515], ["C", 0.1667, 0.6667, 0.5005], ["C", 0.3333, 0.0, 0.5005], ["C", 0.1667, 0.1667, 0.5005], ["C", 0.3333, 0.5, 0.5005], ["C", 0.5, 0.8333, 0.5005], ["C", 0.5, 0.3333, 0.5005], ["C", 0.6667, 0.6667, 0.5005], ["C", 0.8333, 0.0, 0.5005], ["C", 0.6667, 0.1667, 0.5005], ["C", 0.8333, 0.5, 0.5005], ["C", 0.0, 0.8333, 0.5005], ["C", 0.0, 0.3333, 0.5005], ["Si", 0.1667, 0.6667, 0.457], ["Si", 0.3333, 0.0, 0.457], ["Si", 0.1667, 0.1667, 0.457], ["Si", 0.3333, 0.5, 0.457], ["Si", 0.5, 0.8333, 0.457], ["Si", 0.5, 0.3333, 0.457], ["Si", 0.6667, 0.6667, 0.457], ["Si", 0.8333, 0.0, 0.457], ["Si", 0.6667, 0.1667, 0.457], ["Si", 0.8333, 0.5, 0.457], ["Si", 0.0, 0.8333, 0.457], ["Si", 0.0, 0.3333, 0.457], ["C", 1.0, 0.5, 0.4427], ["C", 0.1667, 0.8333, 0.4427], ["C", 0.0, 0.0, 0.4427], ["C", 0.1667, 0.3333, 0.4427], ["C", 0.3333, 0.6667, 0.4427], ["C", 0.3333, 0.1667, 0.4427], ["C", 0.5, 0.5, 0.4427], ["C", 0.6667, 0.8333, 0.4427], ["C", 0.5, 1.0, 0.4427], ["C", 0.6667, 0.3333, 0.4427], ["C", 0.8333, 0.6667, 0.4427], ["C", 0.8333, 0.1667, 0.4427], ["Si", 1.0, 0.5, 0.3991], ["Si", 0.1667, 0.8333, 0.3991], ["Si", 0.0, 0.0, 0.3991], ["Si", 0.1667, 0.3333, 0.3991], ["Si", 0.3333, 0.6667, 0.3991], ["Si", 0.3333, 0.1667, 0.3991], ["Si", 0.5, 0.5, 0.3991], ["Si", 0.6667, 0.8333, 0.3991], ["Si", 0.5, 1.0, 0.3991], ["Si", 0.6667, 0.3333, 0.3991], ["Si", 0.8333, 0.6667, 0.3991], ["Si", 0.8333, 0.1667, 0.3991], ["C", 0.1667, 0.6667, 0.3846], ["C", 0.3333, 0.0, 0.3846], ["C", 0.1667, 0.1667, 0.3846], ["C", 0.3333, 0.5, 0.3846], ["C", 0.5, 0.8333, 0.3846], ["C", 0.5, 0.3333, 0.3846], ["C", 0.6667, 0.6667, 0.3846], ["C", 0.8333, 0.0, 0.3846], ["C", 0.6667, 0.1667, 0.3846], ["C", 0.8333, 0.5, 0.3846], ["C", 0.0, 0.8333, 0.3846], ["C", 0.0, 0.3333, 0.3846], ["H", 0.1667, 0.6667, 0.3599], ["H", 0.3333, 0.0, 0.3599], ["H", 0.1667, 0.1667, 0.3599], ["H", 0.3333, 0.5, 0.3599], ["H", 0.5, 0.8333, 0.3599], ["H", 0.5, 0.3333, 0.3599], ["H", 0.6667, 0.6667, 0.3599], ["H", 0.8333, 0.0, 0.3599], ["H", 0.6667, 0.1667, 0.3599], ["H", 0.8333, 0.5, 0.3599], ["H", 0.0, 0.8333, 0.3599], ["H", 0.0, 0.3333, 0.3599], ["Si", 0.0022, 0.4974, 0.9993], ["Si", 0.1634, 0.8269, 0.9999], ["Si", 0.0012, 0.9945, 0.9977], ["Si", 0.1643, 0.329, 0.9996], ["Si", 0.3327, 0.6676, 0.001], ["Si", 0.3322, 0.1663, 0.9982], ["Si", 0.498, 0.5017, 0.0006], ["Si", 0.6604, 0.8312, 0.9984], ["Si", 0.4994, 0.0032, 0.9991], ["Si", 0.6663, 0.3365, 0.0012], ["Si", 0.8338, 0.6685, 0.0018], ["Si", 0.8324, 0.1676, 0.0002], ["C", 0.1653, 0.6635, 0.0147], ["C", 0.3303, 0.9985, 0.013], ["C", 0.1655, 0.1632, 0.0134], ["C", 0.3311, 0.4989, 0.0142], ["C", 0.4989, 0.8359, 0.0142], ["C", 0.4976, 0.3334, 0.0142], ["C", 0.6654, 0.6674, 0.0144], ["C", 0.8326, 0.9978, 0.0118], ["C", 0.6659, 0.1683, 0.0145], ["C", 0.8357, 0.5007, 0.0141], ["C", 0.0004, 0.832, 0.0151], ["C", 0.0001, 0.332, 0.0145], ["Si", 0.1661, 0.6658, 0.0581], ["Si", 0.3324, 0.9997, 0.0573], ["Si", 0.1664, 0.1655, 0.0573], ["Si", 0.3327, 0.4995, 0.0579], ["Si", 0.5, 0.8342, 0.0577], ["Si", 0.499, 0.333, 0.0578], ["Si", 0.6663, 0.6671, 0.0579], ["Si", 0.8332, 0.9992, 0.0569], ["Si", 0.6663, 0.1668, 0.0579], ["Si", 0.8343, 0.5, 0.0579], ["Si", 0.0004, 0.8335, 0.0581], ["Si", 0.0003, 0.3333, 0.0579], ["C", 0.1667, 0.5, 0.0723], ["C", 0.3333, 0.8333, 0.0723], ["C", 0.1667, 1.0, 0.0723], ["C", 0.3333, 0.3333, 0.0723], ["C", 0.5, 0.6667, 0.0723], ["C", 0.5, 0.1667, 0.0723], ["C", 0.6667, 0.5, 0.0723], ["C", 0.8333, 0.8333, 0.0723], ["C", 0.6667, 1.0, 0.0723], ["C", 0.8333, 0.3333, 0.0723], ["C", 0.0, 0.6667, 0.0723], ["C", 0.0, 0.1667, 0.0723], ["Si", 0.1667, 0.5, 0.1159], ["Si", 0.3333, 0.8333, 0.1159], ["Si", 0.1667, 1.0, 0.1159], ["Si", 0.3333, 0.3333, 0.1159], ["Si", 0.5, 0.6667, 0.1159], ["Si", 0.5, 0.1667, 0.1159], ["Si", 0.6667, 0.5, 0.1159], ["Si", 0.8333, 0.8333, 0.1159], ["Si", 0.6667, 1.0, 0.1159], ["Si", 0.8333, 0.3333, 0.1159], ["Si", 0.0, 0.6667, 0.1159], ["Si", 0.0, 0.1667, 0.1159], ["C", 0.1667, 0.6667, 0.1305], ["C", 0.3333, 0.0, 0.1305], ["C", 0.1667, 0.1667, 0.1305], ["C", 0.3333, 0.5, 0.1305], ["C", 0.5, 0.8333, 0.1305], ["C", 0.5, 0.3333, 0.1305], ["C", 0.6667, 0.6667, 0.1305], ["C", 0.8333, 0.0, 0.1305], ["C", 0.6667, 0.1667, 0.1305], ["C", 0.8333, 0.5, 0.1305], ["C", 0.0, 0.8333, 0.1305], ["C", 0.0, 0.3333, 0.1305], ["Si", 0.1667, 0.6667, 0.1739], ["Si", 0.3333, 0.0, 0.1739], ["Si", 0.1667, 0.1667, 0.1739], ["Si", 0.3333, 0.5, 0.1739], ["Si", 0.5, 0.8333, 0.1739], ["Si", 0.5, 0.3333, 0.1739], ["Si", 0.6667, 0.6667, 0.1739], ["Si", 0.8333, 0.0, 0.1739], ["Si", 0.6667, 0.1667, 0.1739], ["Si", 0.8333, 0.5, 0.1739], ["Si", 0.0, 0.8333, 0.1739], ["Si", 0.0, 0.3333, 0.1739], ["C", 1.0, 0.5, 0.1883], ["C", 0.1667, 0.8333, 0.1883], ["C", 0.0, 0.0, 0.1883], ["C", 0.1667, 0.3333, 0.1883], ["C", 0.3333, 0.6667, 0.1883], ["C", 0.3333, 0.1667, 0.1883], ["C", 0.5, 0.5, 0.1883], ["C", 0.6667, 0.8333, 0.1883], ["C", 0.5, 1.0, 0.1883], ["C", 0.6667, 0.3333, 0.1883], ["C", 0.8333, 0.6667, 0.1883], ["C", 0.8333, 0.1667, 0.1883], ["Si", 1.0, 0.5, 0.2319], ["Si", 0.1667, 0.8333, 0.2319], ["Si", 0.0, 0.0, 0.2319], ["Si", 0.1667, 0.3333, 0.2319], ["Si", 0.3333, 0.6667, 0.2319], ["Si", 0.3333, 0.1667, 0.2319], ["Si", 0.5, 0.5, 0.2319], ["Si", 0.6667, 0.8333, 0.2319], ["Si", 0.5, 1.0, 0.2319], ["Si", 0.6667, 0.3333, 0.2319], ["Si", 0.8333, 0.6667, 0.2319], ["Si", 0.8333, 0.1667, 0.2319], ["C", 0.1667, 0.6667, 0.2464], ["C", 0.3333, 0.0, 0.2464], ["C", 0.1667, 0.1667, 0.2464], ["C", 0.3333, 0.5, 0.2464], ["C", 0.5, 0.8333, 0.2464], ["C", 0.5, 0.3333, 0.2464], ["C", 0.6667, 0.6667, 0.2464], ["C", 0.8333, 0.0, 0.2464], ["C", 0.6667, 0.1667, 0.2464], ["C", 0.8333, 0.5, 0.2464], ["C", 0.0, 0.8333, 0.2464], ["C", 0.0, 0.3333, 0.2464], ["H", 0.1667, 0.6667, 0.271], ["H", 0.3333, 0.0, 0.271], ["H", 0.1667, 0.1667, 0.271], ["H", 0.3333, 0.5, 0.271], ["H", 0.5, 0.8333, 0.271], ["H", 0.5, 0.3333, 0.271], ["H", 0.6667, 0.6667, 0.271], ["H", 0.8333, 0.0, 0.271], ["H", 0.6667, 0.1667, 0.271], ["H", 0.8333, 0.5, 0.271], ["H", 0.0, 0.8333, 0.271], ["H", 0.0, 0.3333, 0.271], ["Ti", 0.1678, 0.6967, 0.6982], ["O", 0.0329, 0.6889, 0.7329], ["O", 0.6453, 0.3221, 0.6684], ["O", 0.1539, 0.8115, 0.6684], ["O", 0.6298, 0.8136, 0.961], ["O", 0.8421, 0.4651, 0.7781], ["O", 0.6488, 0.8106, 0.6698], ["Ti", 0.1155, 0.1824, 0.7954], ["O", 0.6175, 0.6571, 0.9097], ["O", 0.5268, 0.9726, 0.8447], ["O", 0.1847, 0.9202, 0.7825], ["O", 0.9212, 0.7097, 0.8461], ["Ti", 0.9972, 0.5133, 0.7534], ["O", 0.1686, 0.9843, 0.7272], ["Hf", 0.0052, 0.8139, 0.9328], ["O", 0.6745, 0.9877, 0.7318], ["Hf", 0.351, 0.9923, 0.7524], ["O", 0.8413, 0.1926, 0.6683], ["O", 0.643, 0.576, 0.8451], ["O", 0.3371, 0.3025, 0.7215], ["Hf", 0.2932, 0.3229, 0.9283], ["O", 0.8335, 0.6718, 0.9636], ["O", 0.9651, 0.4721, 0.837], ["Ti", 0.8957, 0.3078, 0.9305], ["O", 0.445, 0.0738, 0.8938], ["O", 0.4947, 0.3482, 0.9148], ["Hf", 0.1806, 0.6207, 0.9272], ["O", 0.3136, 0.5173, 0.9181], ["O", 0.4345, 0.8882, 0.7744], ["Hf", 0.0958, 0.872, 0.8239], ["O", 0.5046, 0.0267, 0.9618], ["Hf", 0.6778, 0.6609, 0.7008], ["O", 0.7368, 0.9984, 0.7901], ["Ti", 0.9984, 0.8426, 0.7515], ["O", 0.6168, 0.4696, 0.7233], ["O", 0.0083, 0.26, 0.7892], ["Hf", 0.4697, 0.3371, 0.7583], ["O", 0.5997, 0.4975, 0.7889], ["Hf", 0.3418, 0.8805, 0.8745], ["O", 0.5554, 0.7421, 0.8106], ["Ti", 0.1523, 0.5694, 0.823], ["O", 0.0125, 0.1725, 0.7185], ["O", 0.1332, 0.5265, 0.7193], ["O", 0.023, 0.4606, 0.902], ["Hf", 0.7772, 0.7209, 0.8751], ["O", 0.4859, 0.1834, 0.7285], ["O", 0.7611, 0.8911, 0.8603], ["O", 0.3447, 0.1791, 0.9596], ["O", 0.3317, 0.6715, 0.9632], ["O", 0.3097, 0.3381, 0.7859], ["Hf", 0.0015, 0.3369, 0.6945], ["O", 0.8317, 0.1852, 0.963], ["O", 0.1409, 0.5783, 0.7819], ["Hf", 0.5691, 0.8246, 0.7673], ["O", 0.8362, 0.7961, 0.7311], ["O", 0.4486, 0.1704, 0.7878], ["O", 0.1626, 0.3181, 0.9622], ["O", 0.6645, 0.3536, 0.9631], ["Hf", 0.5183, 0.1755, 0.9323], ["Hf", 0.5204, 0.8646, 0.6969], ["Hf", 0.7899, 0.5481, 0.813], ["O", 0.1644, 0.2049, 0.8958], ["O", 0.8455, 0.6273, 0.9082], ["O", 0.5202, 0.0036, 0.6678], ["O", 0.2797, 0.0064, 0.8475], ["O", 0.1566, 0.3166, 0.6695], ["O", 0.818, 0.6696, 0.6695], ["Hf", 0.4529, 0.5014, 0.8212], ["O", 0.5339, 0.7078, 0.727], ["Hf", 0.4679, 0.1803, 0.8343], ["Hf", 0.8422, 0.3135, 0.8656], ["O", 0.9212, 0.7446, 0.79], ["O", 0.0611, 0.056, 0.8315], ["Hf", 0.9779, 0.0833, 0.8742], ["O", 0.3382, 0.18, 0.6686], ["O", 0.4056, 0.3157, 0.8417], ["O", 0.0127, 0.4917, 0.9605], ["O", 0.9606, 0.9079, 0.896], ["Hf", 0.6672, 0.5176, 0.9345], ["Hf", 0.1627, 0.1344, 0.6993], ["O", 0.5, 0.512, 0.9621], ["O", 0.0105, 0.9698, 0.9606], ["Ti", 0.5089, 0.3144, 0.6942], ["O", 0.0107, 0.0389, 0.768], ["O", 0.2035, 0.75, 0.8381], ["O", 0.9016, 0.188, 0.9011], ["O", 0.021, 0.0053, 0.6681], ["O", 0.2755, 0.5104, 0.835], ["O", 0.0198, 0.5114, 0.6683], ["O", 0.408, 0.7769, 0.9061], ["O", 0.3353, 0.8441, 0.7181], ["Ti", 0.4879, 0.6949, 0.9321], ["Ti", 0.6749, 0.9503, 0.8311], ["O", 0.7322, 0.2926, 0.9105], ["O", 0.147, 0.7987, 0.9623], ["O", 0.5155, 0.4911, 0.6703], ["O", 0.1599, 0.7796, 0.9047], ["O", 0.8893, 0.314, 0.736], ["Hf", 0.8713, 0.128, 0.7534], ["O", 0.6834, 0.3225, 0.8422], ["O", 0.3361, 0.6943, 0.6707], ["O", 0.8404, 0.1466, 0.8449]]}, "definitions": "The barrier for holes is the channel's valence edge less the insulator's, and that for electrons is the insulator's conduction edge less the channel's. By our own rule, the glass's valence edge passes over one filled level for every 20 anions, which in oxides usually puts it 0.2 to 0.7 eV under the highest, and with nitrogen can put it further. Its conduction edge passes over up to as many empty levels that are spread over fewer than ten atoms.", "notes_on_the_results": {"known_limit": "Against 12 measured cases on GaN and SiC, ten of this method's conduction edges were within about 0.8 eV, as often high as low. MgO's was about 3 eV too low, and that of an oxide of Al and Ti 1.5 eV too high. So a change in the barrier for electrons between insulators was no better than predicting none. "}, "run_times": ["r²SCAN and HSE06 on the channel's crystal (8 atoms): 8 s on 16 vCPUs (Intel Xeon).", "melt, quench and vibrations of the glass with PET-MAD, 6 runs (99 atoms): 1,071 to 1,687 s each on 4 vCPUs (AMD EPYC, Intel Xeon).", "r²SCAN relaxation of the glass in the DFT code, 6 runs (99 atoms): 210 to 593 s each on 16 vCPUs (AMD EPYC).", "levels of the glass in the DFT code, once with HSE06 and twice with dielectric-dependent PBE0, 6 runs (99 atoms): 359 to 707 s each on 16 vCPUs (AMD EPYC, Intel Xeon).", "melt and quench of the insulator on the channel with PET-MAD, 10 runs (270 atoms): 765 to 1,961 s each on 16 vCPUs (AMD EPYC, Intel Xeon).", "r²SCAN relaxation of the stack in the DFT code, 10 runs (366 atoms): 201 to 482 s each on 16 vCPUs (AMD EPYC)."]}